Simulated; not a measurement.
{"formula": "Hf3NbZn12", "space_group": "P4/mmm", "property": "electric field gradients and quadrupole couplings", "method": {"name": "r²SCAN", "program": "dft", "known_error": "In our tests on 74 crystals, 83 quadrupole couplings of various elements lay typically 10% from the measured ones, and within 25% four times in five, though small ones can be far off."}, "notes": ["The gradients are for atoms at rest. Vzz is the tensor's principal value of largest size. A coupling is the size of eQVzz/h, for the isotope's tabulated quadrupole moment Q (Stone, IAEA, INDC(NDS)-0833, 2021). A site's number counts its element's sites in the structure's order.", "Spin–orbit coupling is left out, which can move the gradients at and beside Hf. In our tests it moved some heavy elements' by next to nothing, and Bi's in Bi₂Se₃ by over half."], "structure": {"cell": {"a": 3.964, "c": 15.967}, "sites": [["Hf", "1a", 0, 0, 0], ["Hf", "2g", 0, 0, 0.2537], ["Nb", "1b", 0, 0, 0.5], ["Zn", "1c", 0.5, 0.5, 0], ["Zn", "1d", 0.5, 0.5, 0.5], ["Zn", "2h", 0.5, 0.5, 0.2529], ["Zn", "4i", 0, 0.5, 0.1267], ["Zn", "4i", 0, 0.5, 0.38]], "relaxed_in": "r²SCAN", "starting_structure": "a calculated one from the Alexandria database"}, "values": {"sites": {"Hf1": {"Vzz_1e21_V_per_m2": 2.07, "asymmetry": 0.0, "isotope": "177Hf", "quadrupole_coupling_size_MHz": 169, "highest_NQR_line_MHz": 36.1}, "Hf2": {"Vzz_1e21_V_per_m2": 2.08, "asymmetry": 0.0, "isotope": "177Hf", "quadrupole_coupling_size_MHz": 170, "highest_NQR_line_MHz": 36.3}, "Nb": {"Vzz_1e21_V_per_m2": -2.93, "asymmetry": 0.0, "Vzz_axis": "along c", "isotope": "93Nb", "quadrupole_coupling_size_MHz": 22.7, "highest_NQR_line_MHz": 3.78}, "Zn1": {"Vzz_1e21_V_per_m2": 4.61, "asymmetry": 0.0, "isotope": "67Zn", "quadrupole_coupling_size_MHz": 13.6, "highest_NQR_line_MHz": 4.08}, "Zn2": {"Vzz_1e21_V_per_m2": 6.61, "asymmetry": 0.0, "isotope": "67Zn", "quadrupole_coupling_size_MHz": 19.5, "highest_NQR_line_MHz": 5.85}, "Zn3": {"Vzz_1e21_V_per_m2": 4.49, "asymmetry": 0.0, "isotope": "67Zn", "quadrupole_coupling_size_MHz": 13.3, "highest_NQR_line_MHz": 3.98}, "Zn4": {"Vzz_1e21_V_per_m2": 4.95, "asymmetry": 0.14, "isotope": "67Zn", "quadrupole_coupling_size_MHz": 14.6, "highest_NQR_line_MHz": 4.36}, "Zn5": {"Vzz_1e21_V_per_m2": 6.15, "asymmetry": 0.08, "isotope": "67Zn", "quadrupole_coupling_size_MHz": 18.1, "highest_NQR_line_MHz": 5.43}}}, "ground_state": {"method": "r²SCAN", "program": "dft", "energy_above_hull_meV_per_atom": 21, "magnetic_order": "none"}, "notes_on_the_results": {"notes": ["By Löwdin's projections, Nb's d orbitals hold 5.32 electrons, and dxy + dx²−y² − (dxz + dyz)/2 − dz² is −0.07, with z along the axis of Vzz. These counts move charge from anions to cations, so they compare only between sites with like neighbours, and to about 0.03 electron. A positive imbalance makes Vzz more positive, but uneven p orbitals, which aren't counted, often outweigh it.", "At Hf1, Hf2, Zn1, Zn2, Zn3, Zn4 and Zn5, a coarser mesh of k-points may change the gradient by up to a quarter, or by 0.04 × 10²¹ V/m² where it is small."]}, "run_times": {"this_property": ["r²SCAN single point with electric field gradients (16 atoms, 768 k-points): 20 s on 16 vCPUs (AMD EPYC).", "r²SCAN single point with electric field gradients (16 atoms, 392 k-points): 42 s on 4 vCPUs (AMD EPYC).", "r²SCAN single point (16 atoms, 864 k-points): 25 s on 16 vCPUs (AMD EPYC).", "Together these used 15 vCPU-minutes."]}}